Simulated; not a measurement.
{"fragment": "CH3I", "formula": "CH3I", "face": "HfN(100)", "about": "Part of a network of reactions for the thermal atomic layer deposition of HfN on itself. The slab was cut from the crystal at rev-vdW-DF2's lattice (a = 4.529 Å), and is 6.9 Å thick, with its lowest 50% of atoms held and Hf and N outermost. In rev-vdW-DF2 it had the lowest surface energy of 6 endings with the film's own formula, of 6 low-index faces that aren't polar, each in its smallest cell. In rev-vdW-DF2's tests of this slab with Cl, CO and an adatom, a finer k-mesh than the energies' moved an energy of adsorption by up to 0.02 eV (1.1%), a wider cell (where the site was the same) by 0.01 eV (0.6%), and more held layers by 0.07 eV (3.0%), where the percentages are of those energies' mean size. Its low work function can bring the program's warning of density in the vacuum, but 7.5 Å more vacuum moved the energies of NH₃, NH₂ and Br by at most 0.001 eV (0.1% of their binding). Vibrations are taken on a rigid slab, so by the reduced mass the stretch of a bond to one of its N, other than H's, can be a quarter or more too low.", "method": "Plane-wave PAW DFT. rev-vdW-DF2 made the structures and vibrations, from starts that learned potentials proposed, and r²SCAN+rVV10, optB88-vdW and RPBE are single points on those structures. optB88-vdW is close kin to rev-vdW-DF2, so their agreement shows little, and RPBE has no dispersion, so it binds large fragments too weakly. A star marks what is adsorbed. Each fragment is alone in its cell on a clean face, where a film that grows is crowded and rough. Energies are electronic, with no zero-point energy unless they say so. The slab is Hf40N40, with its lowest 40 atoms held, in a cell of 1.03 nm² by 25 Å, with a dipole correction. Its k-mesh is 2×2 shifted for structures and 3×3 for energies, which are extrapolated from a Gaussian smearing of 0.2 eV. Each energy had a search for lower electronic states. rev-vdW-DF2's also tested for a magnet, and the other methods have spin only where it found one. Free molecules and solids were relaxed in rev-vdW-DF2 too, in cells and meshes of their own, and each method has one cutoff for them and the slab. Atoms count as bonded within 1.22 times the sum of their covalent radii plus 0.1 Å, and hollows of different stacking aren't told apart. Wavenumbers are with the slab held still, so by the reduced mass the stretch of a bond to one of its atoms is too low, by up to about half where that atom is much the lighter.", "search": "The learned potential PET-MAD relaxed 40 starts, which were made by docking it at random sites. It then tried 16 changes to the lowest. Another learned potential relaxed 96 more starts. DFT relaxed 5 of the proposed structures.", "known_errors": ["Against 9 binding energies of H, O and small molecules on Ru, Rh and Ir, derived from measurements, the mean absolute error was 0.33 eV (29% of the mean size) in rev-vdW-DF2, 0.49 (43%) in r²SCAN+rVV10, 0.33 (29%) in optB88-vdW and 0.29 (25%) in RPBE. In rev-vdW-DF2, all of them were too strong. RPBE's error is mostly that of NH₃ and two alkanes, which it binds too weakly or not at all. In rev-vdW-DF2, 7 differences between them of over 0.2 eV (0.61 on average) were 25% off, and 100% had the right sign. So rev-vdW-DF2 missed our pass mark (0.2 eV and 25%, with differences under 50% off and 85% right in sign). Trends between faces are barely tested. No measured case had a halogen, a precursor or a large ligand, or was on Mo or a compound.", "A random 75 early fragments were searched again, about three times as hard and from another seed. In rev-vdW-DF2 that found a state over 0.1 eV lower (3% of a mean formation energy) in 6 of them, by at most 0.8 eV. The larger ones among them had had about 50 to 65 starts on PET-MAD, where later ones have 112."], "outcome": "No minimum was found in which it stays whole. In rev-vdW-DF2 the lowest of its starts relaxed to CH3* + I*.", "run_times": ["a search for a fragment's poses with the learned potential PET-MAD (85 atoms): 69 s on 16 vCPUs (AMD EPYC).", "relaxations with a learned potential, and not DFT (85 atoms): 10 s on one shared H100.", "rev-vdW-DF2 relaxation of a slab, 6 runs (80 to 85 atoms): 41 to 1,555 s each on 16 vCPUs (AMD EPYC, Intel Xeon).", "rev-vdW-DF2 single point on a slab, with a search for lower electronic states, 2 runs (80 atoms): 50 to 641 s each on 16 vCPUs (AMD EPYC, Intel Xeon).", "r²SCAN+rVV10 single point on a slab, with a search for lower electronic states (80 atoms): 185 s on 16 vCPUs (AMD EPYC).", "optB88-vdW single point on a slab, with a search for lower electronic states (80 atoms): 68 s on 16 vCPUs (AMD EPYC).", "RPBE single point on a slab, with a search for lower electronic states (80 atoms): 60 s on 16 vCPUs (AMD EPYC)."]}